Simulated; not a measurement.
{"formula": "HfNbRh6", "space_group": "P4/mmm", "property": "optical response and colour of a metal", "method": {"name": "r²SCAN", "program": "dft", "known_error": "In our tests on 21 metals, its reflectance near 633 nm missed the measured one by 4 percentage points in the median, but by 19 to 28 in copper, TiN and AuAl₂, and in an earlier test by 38 in VN."}, "notes": ["The spectrum is that of independent particles, without local fields or spin–orbit coupling. The free electrons' damping isn't calculated, but taken as 0.1 eV. The transitions between bands are smeared by 0.1 eV, and their lifetimes, which would smooth peaks and dips, are left out.", "A reflectance is a flat surface's at normal incidence, and the colour is that of its mirror reflection in daylight. They and ε are means over polarisations. The film is free-standing and has that mean ε, and the sunlight is AM1.5G. The sphere is far smaller than the wavelength, and a value for a range is a mean over photon energy. The dip is the lowest clear local minimum from 390 to 750 nm, and its place is only rough.", "The lowest plasmon is taken as the first energy at which ε₁ rises through zero with an ε₂ under 2, or under 5 if that zero is sharp. The strongest peak of energy loss can lie far higher. Over 8 eV ε₁ often grazes zero, so the plasmon can be many eV wide, and another zero could have counted. Its energy hasn't been tested against measurement."], "values": {"unscreened_plasma_energy_of_free_electrons_eV": 5.6, "least_unscreened_plasma_energy_over_polarisations_eV": 5.16, "polarisation_of_plasmon_and_onset": "across c", "lowest_plasmon_eV": 10.09, "interband_onset_eV": null, "reflectance_percent": {"450 nm": 57, "550 nm": 63, "633 nm": 60, "650 nm": 59}, "permittivity_at_633_nm": {"ε1": 7.3, "ε2": 35}, "dip_in_reflectance": {"wavelength_nm": 450, "reflectance_percent": 57}, "interband_ε2": {"0.5 eV": 34, "0.75 eV": 36, "1 eV": 48, "1.25 eV": 37, "1.5 eV": 38, "2 eV": 35, "3 eV": 30, "5 eV": 10}, "colour_CIELAB": {"L*": 83, "a*": -4, "b*": 4, "C*": 5}, "sunlight_absorbed_by_an_opaque_piece_percent": 37, "daylight_through_a_10_nm_film_percent": 11, "width_of_hyperbolic_range_eV": 0.0, "absorption_of_a_small_sphere_in_water_um2_per_um3": {"400 to 700 nm": 8.3, "700 to 1350 nm": 3.6}, "mean_interband_ε2_from_800_to_2500_nm": 39}, "structure": {"cell": {"a": 5.505, "c": 3.885}, "sites": [["Hf", "1a", 0, 0, 0], ["Nb", "1c", 0.5, 0.5, 0], ["Rh", "2f", 0, 0.5, 0], ["Rh", "4k", 0.2541, 0.2541, 0.5]], "relaxed_in": "r²SCAN", "starting_structure": "a guess, made by putting other elements into another crystal's structure, and relaxing or resizing it with learned potentials"}, "ground_state": {"method": "r²SCAN", "program": "dft", "energy_above_hull_meV_per_atom": 0, "magnetic_order": "none"}, "notes_on_the_results": {"notes": ["The free electrons' plasma energy is 5.60 eV (5.8 across c and 5.2 along c). The plasmon is given for light polarised across c, where the crystal conducts best. That polarisation's ε₁ first rises through zero at 0.78 eV, but with an ε₂ of 47 that is too damped to count as a plasmon. The lowest zero that is sharp, or has little loss, is the plasmon at 10.09 eV.", "Up to 8 eV, the mean ε₂ of the transitions between bands has a local peak of 49 at 1.0 eV. For light polarised across c, the ε₂ of the transitions between bands is already over 1 at 0.3 eV, the lowest energy that is looked at, so no onset is given. A clear window, in which it stays under 1 just above the plasmon, is looked for only where the plasmon lies under 5 eV.", "At 633 nm, depending on the polarisation, it reflects 62% across c and 56% along c, a contrast of 6 points.", "The absorption of a small sphere of it in water has no strong, clear peak between 0.5 and 5 eV, but rises to 44 μm² per μm³ by 5 eV. The sphere's plasmon needs ε₁ near −3.5 and a small ε₂.", "From 2.18 eV to 2.33 eV, ε₁ is negative for one polarisation and positive for another, and that is the widest of several such stretches. But to count as hyperbolic it has to be larger in size than ε₂ in both, and no such range is 0.05 eV wide. Within that stretch it comes nearest at 2.28 eV, where ε is −3.3 + 35i across c and 3.9 + 41i along c."]}, "run_times": {"this_property": ["r²SCAN single point with independent-particle optics (8 atoms, 504 k-points, 252-point k-mesh for the optics, 150 bands, k·p interpolation between the k-points): 2.4 min on 4 vCPUs (AMD EPYC)."]}}